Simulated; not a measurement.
{"formula": "Ba5Se4S", "space_group": "Immm", "property": "self-trapping of a carrier as a small polaron", "of": {"carrier": "hole"}, "method": {"name": "r²SCAN+rVV10 supercell at one k-point, searched from several distortions in PBEsol, with the carrier's self-interaction avoided by taking its energy from an orbital of the distorted, neutral cell and its forces from a run with a twentieth of it, and corrected for the cell's size", "program": "VASP 6.6.1, with our DFT code for the permittivities, and pydefect 0.10.1 for the correction", "known_error": "In 34 cases in oxides and halides, of which only three were free holes, it agreed with measurement on whether a carrier traps itself."}, "notes": ["A starting distortion around a single atom was calculated for Se and S, and for no other element.", "Only a few of the crystal's bonds and sites were distorted, so a trap elsewhere isn't ruled out.", "The remaining notes are on the crystal's structure and ground state.", "The gap in r²SCAN+rVV10 is typically 20 to 30% too narrow, by our tests."], "caution": "Some of these results are doubtful; see the notes after them.", "structure": {"cell": {"a": 4.64, "b": 6.57, "c": 23.216}, "sites": [["Ba", "2a", 0, 0, 0], ["Ba", "4i", 0, 0, 0.2007], ["Ba", "4i", 0, 0, 0.4036], ["Se", "4j", 0.5, 0, 0.0996], ["Se", "4j", 0.5, 0, 0.3016], ["S", "2d", 0.5, 0, 0.5]], "relaxed_in": "r²SCAN+rVV10", "starting_structure": "a calculated one from the Alexandria database"}, "values": {"trapping_energy_eV": 0.0}, "ground_state": {"method": "r²SCAN+rVV10", "program": "our DFT code", "energy_above_hull_meV_per_atom": 4, "magnetic_order": "none"}, "notes_on_the_results": {"notes": ["The supercell has 50 atoms, and its images lie 11.4 Å apart. In that cell, at one mean-value k-point, away from Γ, VASP relaxed three starting distortions with PBEsol, and then with r²SCAN+rVV10 the two lowest that stayed localised and the likeliest that didn't. In r²SCAN+rVV10, at that k-point, the undistorted cell's highest filled orbital is 87% on Se, 7% on Ba and 6% on S, counting only what lies within spheres about the atoms.", "No self-trapped hole was found. Held on a single Se (one with 6 Ba neighbours), it costs 0.05 eV more than a free hole at the valence-band top, and is on the verge of spreading out. So the trapping energy is given as 0, though that cost is within this method's error. A large polaron, wider than the cell, isn't ruled out."]}, "run_times": {"this_property": ["Our DFT code, r²SCAN single point, 2 runs (10 atoms): 9 s (25 k-points) and 16 s (120 k-points) on 4 vCPUs (AMD EPYC).", "Our DFT code, r²SCAN single point with band energies, 2 runs (10 atoms, 25 k-points): 10 s (bands at 13 k-points) and 20 s (bands at 59 k-points) on 4 vCPUs (AMD EPYC).", "Our DFT code, r²SCAN DFPT Γ-point phonons, permittivity and Born charges with their ground state (10 atoms, 40 k-points, further k-points of its own for the field's response): 61 s on 16 vCPUs (Intel Xeon).", "pydefect, finite-size charge corrections, 6 runs: 2 to 4 s each on 4 vCPUs, summing to 15 s."]}}